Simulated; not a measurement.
{"formula": "RbSiH3", "space_group": "P2_1/m", "property": "band gap", "method": {"name": "HSE06, without phonons or spin–orbit coupling, but for the values that name the coupling", "program": "dft", "known_error": "In our tests on 150 semiconductors to which it gave 1 to 4 eV, HSE06 missed the measured gap by 0.3 eV on average, and was up to about 1 eV too narrow in ionic ones."}, "notes": ["Coordinates of k are in the reciprocal axes of the conventional cell."], "structure": {"cell": {"a": 4.946, "b": 5.512, "c": 7.106, "beta": 109.05}, "sites": [["Rb", "2e", 0.1119, 0.25, 0.2481], ["Si", "2e", 0.4293, 0.25, 0.8165], ["H", "2e", 0.131, 0.25, 0.838], ["H", "4f", 0.3535, 0.0463, 0.6589]], "relaxed_in": "r²SCAN", "starting_structure": "a calculated one from the Open Quantum Materials Database"}, "values": {"band_gap_eV": 2.81, "gap_type": "indirect", "valence_top_at": "Γ", "conduction_bottom_at": "zone-boundary point k = (0, 0, 0.5)", "least_direct_gap_eV": 3.08, "least_direct_gap_at": "Γ", "band_gap_with_spin_orbit_eV": 2.81}, "ground_state": {"method": "r²SCAN", "program": "dft", "energy_above_hull_meV_per_atom": 42, "band_gap_eV": 2.29, "magnetic_order": "none"}, "notes_on_the_results": {"notes": ["Spin–orbit coupling doesn't change the gap in r²SCAN on this structure, and so is taken not to change HSE06's."]}, "run_times": {"this_property": ["HSE06 single point with band energies (10 atoms, 48 k-points, bands at 3 k-points): 10 s on 16 vCPUs (AMD EPYC).", "r²SCAN+SOC single point with band energies (10 atoms, 48 k-points, with a search for the band edges over many further k-points): 6 s on 16 vCPUs (AMD EPYC).", "Together these used 4.3 vCPU-minutes.", "Of these, the runs added for a study of the band edges with spin–orbit coupling (methods run: r²SCAN+SOC) used 96 vCPU-seconds.", "A calculation may also rest on runs that weren't added for it."]}}